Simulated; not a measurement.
{"formula": "Ti2MnAu", "space_group": "P4/mmm", "property": "altermagnetism and spin splitting", "method": {"name": "r²SCAN", "program": "dft", "known_error": "Its classing of a given order agreed with a second analysis for all 137 antiferromagnets in our tests, so it is as sure as the calculated order and structure."}, "notes": ["The values leave out spin–orbit coupling.", "The remaining notes are on the crystal's structure and ground state.", "r²SCAN can give a metal moments that are too large, or that the real one lacks, and can choose the wrong order."], "structure": {"cell": {"a": 2.986, "c": 7.286}, "sites": [["Ti", "2g", 0, 0, 0.2377], ["Mn", "1c", 0.5, 0.5, 0], ["Au", "1d", 0.5, 0.5, 0.5]], "relaxed_in": "r²SCAN", "starting_structure": "a calculated one from the Open Quantum Materials Database"}, "values": {"is_altermagnet": false, "largest_spin_moment_within_a_sphere_μB": 3.41}, "ground_state": {"method": "r²SCAN", "program": "dft", "energy_above_hull_meV_per_atom": 48, "magnetic_order": "antiferromagnetic"}, "notes_on_the_results": {"notes": ["In the calculated order, spins are parallel out to 6.68 Å, and opposed in all of the Mn–Mn pairs at 7.29 Å and in all at 7.87 Å. The real crystal's pattern can be another.", "It isn't an altermagnet, since a translation takes one spin's atoms to the other's, which makes the two spins' bands the same at every k-point. None of the orders that were searched is one."]}}